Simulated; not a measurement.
{"formula": "YCd4O(BO3)3", "space_group": "Cm", "property": "the gap in a hybrid made for molecules, with unscreened exchange at long range", "method": {"name": "a long-range corrected hybrid, starting from the crystal as relaxed in r²SCAN", "program": "dft", "settings": {"hybrid": "LC-wPBE"}, "run_in": "LC-ωPBE", "as_run": ["The DFT code calculated the crystal as relaxed in r²SCAN, with no atom moved, in LC-ωPBE, which has no exact exchange at short range and 100% at long range, on PBE."], "in_general": "CAM-B3LYP (Yanai et al., 2004) and LC-ωPBE (Vydrov and Scuseria, 2006) lack a crystal's screening. Spin–orbit coupling and zero-point motion are left out. Allowing for those, in our tests CAM-B3LYP's gaps were 1 to 3 eV too wide in semiconductors and main-group oxides, and LC-ωPBE's 4 to 5, reaching 5 and 7 with partly filled d shells. CAM-B3LYP was within about 1 eV in alkali halides and alkaline-earth fluorides. The DFT code gives the levels and the moments. Our own scripts find the band edges, taking levels between the k-mesh's points from a like hybrid of shorter range."}, "notes": ["The DFT code calculated the crystal as relaxed in r²SCAN, with no atom moved, in LC-ωPBE, which has no exact exchange at short range and 100% at long range, on PBE."], "values": {"band_gap_by_LC-ωPBE_in_eV": 9.29}, "structure": {"cell": {"a": 7.924, "b": 15.726, "c": 3.491, "beta": 99.99}, "sites": [["Y", "2a", 0.0006, 0, -0.0041], ["Cd", "4b", 0.1401, 0.3882, 0.3351], ["Cd", "4b", 0.2615, 0.184, 0.6337], ["B", "2a", 0.3693, 0, 0.7062], ["B", "4b", 0.4513, 0.3039, 0.0868], ["O", "2a", 0.195, 0, 0.5832], ["O", "2a", 0.8236, 0, 0.4231], ["O", "4b", 0.0879, 0.1417, 0.0681], ["O", "4b", 0.2901, 0.324, 0.8919], ["O", "4b", 0.4556, 0.0763, 0.7671], ["O", "4b", 0.476, 0.2323, 0.3129]], "relaxed_in": "r²SCAN", "starting_structure": "a measured one from the Crystallography Open Database"}, "notes_on_the_results": {"notes": ["Band gap (LC-ωPBE): 9.29 eV, indirect, from the zone-boundary point k = (0, 1, 0) to Γ. The least direct gap is 9.49 eV, at Γ. r²SCAN's own gap is 2.66 eV, and its least direct gap is 2.81 eV. Here k is in the reciprocal axes of the conventional cell."]}, "run_times": {"this_calculation": ["LC-ωPBE single point (18 atoms, 48 k-points): 8.4 min on 16 vCPUs (AMD EPYC).", "The DFT code, double-range-separated hybrid single point with band energies (18 atoms, 48 k-points, bands at 3 k-points): 9.2 min on 16 vCPUs (AMD EPYC).", "Together these used 4.7 vCPU-hours."]}}